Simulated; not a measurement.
{"material": "A free film of monoclinic (P2₁/c) Hf0.5Zr0.5O2 with (001) faces, 6 layers of cations thick, at its crystal's own lattice, with 2 × (NH3 taken up) on each face of the cell", "series": ["A free film of monoclinic (P2₁/c) Hf0.5Zr0.5O2 with (001) faces, 6 layers of cations thick, at its crystal's own lattice, with both faces ended alike. What changes is the ending.", "A free film of a compound in the phase monoclinic (P2₁/c) with (001) faces, 6 layers of cations thick, at its crystal's own lattice, with 2 × (NH3 taken up) on each face of the cell. What changes is the compound.", "A free film of monoclinic (P2₁/c) Hf0.5Zr0.5O2 with (001) faces, 6 layers of cations thick, at its crystal's own lattice, with n × (NH3 taken up) on each face of the cell. What changes is the number n.", "A free film of Hf0.5Zr0.5O2 with faces that come from the fluorite cube's {100}, 6 layers of cations thick, at its crystal's own lattice, with 2 × (NH3 taken up) on each face of the cell. What changes is the phase and its face."], "method": "Plane-wave PAW DFT in VASP 6.6.1, with static nuclei and a 600 eV cutoff, on a neutral periodic film of Hf6Zr6O24H12N4 with 14 Å of vacuum and a dipole correction. It was cut from the crystal's r²SCAN+rVV10 structure (indexed on a cell of 5.109, 5.208 and 5.269 Å at 90.0°, 99.2° and 90.0°), with a face of 5.109 × 5.208 Å at 90.0°. Hf and Zr fill alternate planes, which cross the film. Energies are on a 2×2 k-mesh that is shifted off Γ. Levels are on a 2×2 one with Γ, which can miss a band's edge, and so are HSE06's energies, as differences from r²SCAN+rVV10's. One-shot HSE06 is HSE06's energy and levels on r²SCAN+rVV10's orbitals, without self-consistency. There is no vibrational energy, substrate or electrode. The learned potential PET-MAD, with an electrostatic term of ours, relaxed 1206 arrangements of a face on 1 cut of the crystal, with the inside held, and then 38 whole films. With its steps, r²SCAN+rVV10 relaxed 3 structures, and this is the lowest that keeps the phase. The others ended +0.03 and +0.05 eV from it. No larger cell was searched, and no other phase unless the film fell into it. Every atom was free, with no symmetry. The other functionals' values are single points on that structure and on its crystal's. By our own marks, a film keeps its phase if at most a twentieth of its middle layers' bonds break, as few are new, and as vectors they lie within 0.42 Å of the crystal's on average. A bond that moves by over 1.2 Å counts as broken.", "known_errors": ["r²SCAN+rVV10's adsorption energies of water, with no vibrations, against 10 heats measured on oxides' powders: 39% off on average (our mark is 25%), and 10 are too large in size; the changes between them are 59% off (mark 50%), and 26 of 33 go the right way. This missed our marks.", "r²SCAN+rVV10's adsorption energies of water and ammonia, with no vibrations, against 6 from thermal desorption off single faces of TiO2 and MgO: 24% off on average (our mark is 25%), and 5 are too large in size; the changes between them are 40% off (mark 50%), and 6 of 6 go the right way. This met our marks.", "r²SCAN+rVV10's surface energies with water, against 7 measured on powders: 62% off on average (our mark is 25%), and 0 are too large in size; the changes between them are 92% off (mark 50%), and 13 of 17 go the right way. This missed our marks.", "The crystals' ionisation energies in HSE06, one-shot or self-consistent, against 9 from photoemission on oxides and GaN: 7% off on average (our mark is 10%), and 3 are too large in size; the changes between them are 71% off (mark 50%), and 24 of 27 go the right way. This missed our marks.", "A search with twice the effort, from another seed, found a lower form, by over 0.02 J/m², in 3 of 34 films with an ending or moved ions that keep their phase. The largest gain was 0.09 J/m², or 8% of their mean surface energy.", "The records give the forms so found, but a film with no such start may have missed as much.", "With hydrogen on the faces, the levels depend on which of several nearly tied arrangements is lowest. In 33 of our first 94 watered films with several forms, those within 0.1 eV of each other differed by over 0.5 eV in the vacuum's step, and by up to 1.9 eV, or 30% of an ionisation energy.", "In PBEsol, Quantum ESPRESSO's energies for each area differ from VASP's by 1.1% on average, in 82 of our bare films.", "On average over the 306 of our bare Hf0.5Zr0.5O2 films that had both, one-shot HSE06 differs from self-consistent HSE06 by 0.2% in the energy for each area, +0.05 eV (+0.6%) in the ionisation energy and +0.13 eV (+2.4%) in the gap."], "doubts": ["Some of these results are doubtful; see the notes after them."], "thickness_at_the_crystal's_density_nm": 1.56, "r²SCAN+rVV10_phase": "Of the 42 bonds that its middle has as cut, it has broken 0, and it has made 0 new. As vectors they lie 0.01 Å from the crystal's. The coordination there is 6.7. So it keeps its phase.", "energies": {"about": "The film's energy over that of its crystal and the gases, for the area of its two faces, so it's their mean. The cell takes up 4 NH3, as free molecules at 0 K.", "surface_energy_J_per_m2": {"r²SCAN+rVV10": 0.434, "r²SCAN": 0.425, "PBEsol": 0.308, "LDA": 0.039, "one-shot HSE06": 0.504, "HSE06": 0.498, "spread_as_percent_of_the_main_value": 107}, "the_compound's_usual_phase": "monoclinic (P2₁/c)", "the_film's_energy_over_that_phase's_crystal_and_the_gases_meV_per_cation": {"r²SCAN+rVV10": 120.5, "r²SCAN": 118.0, "PBEsol": 85.2, "LDA": 11.0, "one-shot HSE06": 139.6, "HSE06": 137.9}, "its_own_crystal's_part_of_that_meV_per_cation": {"r²SCAN+rVV10": 0.4, "r²SCAN": 0.3, "PBEsol": 0.1, "LDA": 0.3, "one-shot HSE06": 0.1, "HSE06": 0.1}, "coverage": "7.52 × (NH3 taken up) per nm²", "energy_of_the_change_from_the_bare_film_eV": {"for": "each (NH3 taken up)", "r²SCAN+rVV10": -1.237, "r²SCAN": -1.033, "PBEsol": -1.089, "LDA": -1.55, "one-shot HSE06": -0.863, "HSE06": -0.866, "methods_agree_on_the_sign": "yes"}}, "r²SCAN+rVV10_stress": {"about": "The film's stress beyond its crystal's, as the mean of its two faces. It's positive where a face would shrink, and x is along the cell's first axis.", "surface_stress_N_per_m": {"xx": -0.85, "yy": -0.98, "xy": 0.17}}, "levels_eV": {"the_top's_vacuum_over_the_bottom's": {"r²SCAN+rVV10": 0.18, "r²SCAN": 0.18, "PBEsol": 0.16, "LDA": 0.15, "HSE06": 0.18}, "about_the_edges": "Against the vacuum beside each face. The film's own edges are its last filled and first empty levels, wherever in the film they lie. The crystal's edges are those of the bulk, placed by the mean potential at the middle layers' cations, so they leave out surface states and confinement.", "the_film's_own_edges": {"r²SCAN+rVV10": {"top": {"ionisation_energy": 4.4, "electron_affinity": 0.75}, "bottom": {"ionisation_energy": 4.23, "electron_affinity": 0.57}, "gap": 3.66}, "one-shot HSE06": {"top": {"ionisation_energy": 5.1, "electron_affinity": 0.82}, "bottom": {"ionisation_energy": 4.92, "electron_affinity": 0.64}, "gap": 4.28}, "HSE06": {"top": {"ionisation_energy": 5.03, "electron_affinity": 0.84}, "bottom": {"ionisation_energy": 4.85, "electron_affinity": 0.66}, "gap": 4.19}}, "the_crystal's_edges": {"r²SCAN+rVV10": {"top": {"ionisation_energy": 4.69, "electron_affinity": 0.37}, "bottom": {"ionisation_energy": 4.51, "electron_affinity": 0.19}, "gap": 4.32}, "one-shot HSE06": {"top": {"ionisation_energy": 5.43, "electron_affinity": -0.08}, "bottom": {"ionisation_energy": 5.25, "electron_affinity": -0.26}, "gap": 5.51}, "HSE06": {"top": {"ionisation_energy": 5.34, "electron_affinity": -0.07}, "bottom": {"ionisation_energy": 5.17, "electron_affinity": -0.25}, "gap": 5.41}}, "change_in_the_crystal's_ionisation_energy_from_the_bare_film_as_the_faces'_mean": {"r²SCAN+rVV10": -3.08, "one-shot HSE06": -3.07, "HSE06": -3.12, "methods_agree_on_the_sign": "yes"}}, "r²SCAN+rVV10_structure": {"about": "Coordinations are Hoppe's effective ones, with their weighted bond lengths. An anion's charge is Bader's, with its hydrogens'. A face's anions are those down to 1.2 Å under its outer layer of cations.", "space_group_within_0.05_A": "P1", "its_cut_leaves_two_like_faces": true, "the_crystal": {"coordination": 6.7, "bond_A": 2.134, "bader_charge_e": 2.66, "anions": ["4 O on 3 cations at 2.09 Å, -1.31 e", "4 O on 4 cations at 2.20 Å, -1.36 e"]}, "layers_of_cations_from_the_top": {"coordination": [6.6, 6.7, 6.7, 6.7, 6.7, 6.6], "bond_A": [2.146, 2.133, 2.134, 2.134, 2.133, 2.145], "bader_charge_e": [2.62, 2.66, 2.66, 2.66, 2.66, 2.62]}, "spacings_between_them_A": [2.617, 2.6, 2.604, 2.6, 2.615], "their_changes_from_the_crystal's_percent": [0.6, 0.0, 0.1, 0.0, 0.5], "each_face's_anions_and_any_foreign_ones_inside": {"top": ["1 NH2 on 2 cations at 2.28 Å, -0.62 e", "1 NH3 on 1 cation at 2.47 Å, +0.04 e", "1 O on 2 cations at 2.04 Å, -1.29 e", "1 O on 3 cations at 2.11 Å, -1.31 e", "1 OH on 2 cations at 2.15 Å, -0.72 e"], "bottom": ["1 NH2 on 2 cations at 2.28 Å, -0.62 e", "1 NH3 on 1 cation at 2.43 Å, +0.04 e", "1 O on 2 cations at 2.04 Å, -1.29 e", "1 O on 3 cations at 2.10 Å, -1.31 e", "1 O on 4 cations at 2.20 Å, -1.35 e", "1 OH on 2 cations at 2.15 Å, -0.72 e"]}, "cell_A": [[5.109, 0.0, 0.0], [0.0, 5.208, 0.0], [0.0, 0.0, 32.9]], "fractional_positions": {"H": "0.6627 0.7078 0.7868; 0.7714 0.0043 0.7853; 0.3230 0.2458 0.7665; 0.9564 0.7740 0.7661; 0.5644 0.4129 0.7470; 0.0701 0.0126 0.7197; 0.1100 0.9910 0.2791; 0.6176 0.5892 0.2509; 0.2277 0.2276 0.2327; 0.8537 0.7645 0.2316; 0.4139 0.9958 0.2143; 0.5258 0.2910 0.2132", "N": "0.7672 0.8350 0.7701; 0.4258 0.2797 0.7406; 0.7518 0.7267 0.2573; 0.4169 0.1651 0.2295", "O": "0.2694 0.7712 0.7291; 0.9494 0.1542 0.7114; 0.8142 0.6445 0.6859; 0.4697 0.2350 0.6605; 0.3731 0.7526 0.6526; 0.0279 0.3432 0.6318; 0.9046 0.8445 0.6050; 0.5540 0.2589 0.5813; 0.4558 0.7415 0.5746; 0.1081 0.1589 0.5528; 0.9885 0.6550 0.5254; 0.6360 0.2401 0.5023; 0.5375 0.7573 0.4957; 0.1912 0.3398 0.4735; 0.0714 0.8433 0.4461; 0.7178 0.2581 0.4234; 0.6195 0.7406 0.4168; 0.2754 0.1573 0.3938; 0.1512 0.6513 0.3670; 0.8004 0.2446 0.3454; 0.7035 0.7621 0.3375; 0.3673 0.3532 0.3128; 0.2326 0.8511 0.2875; 0.9086 0.2273 0.2692", "Zr": "0.5792 0.9499 0.7035; 0.6859 0.5370 0.6243; 0.7650 0.9573 0.5452; 0.8478 0.5397 0.4661; 0.9322 0.9557 0.3871; 0.0072 0.5260 0.3069", "Hf": "0.1730 0.4716 0.6911; 0.2491 0.0424 0.6111; 0.3328 0.4582 0.5322; 0.4158 0.0413 0.4530; 0.4953 0.4613 0.3740; 0.5989 0.0477 0.2952"}}, "notes_on_the_results": {"doubts": ["The first empty level of the film lies so near the vacuum's that it may be a state of the vacuum."]}, "run_times": ["a search of the faces with the learned potential PET-MAD, 5 runs (36 to 52 atoms): 219 to 586 s each on 16 vCPUs (AMD EPYC, Intel Xeon).", "relaxations with the learned potential PET-MAD, 2 runs (36 to 52 atoms): 28 to 45 s each on 8 vCPUs (AMD EPYC).", "a film's PBEsol single point in Quantum ESPRESSO (36 atoms): 506 s on 16 vCPUs (AMD EPYC).", "a crystal's PBEsol single point in Quantum ESPRESSO (12 atoms): 38 s on 8 vCPUs (AMD EPYC)."]}